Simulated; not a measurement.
{"title": "On GaF₃(01-12) at its sixfold site, one Ga atom takes 1 acac in exchange for the surface's halide", "sort": "ligand exchange", "process": "A model of a step in thermal atomic layer etching. Materials and reagents are varied systematically, so this pair needn't be a known or workable etch.", "surface": "GaF₃(01-12) at its sixfold site. The reacting atom is one of the top Ga atoms, chosen for its bonds to F. It starts with 6 F as neighbours, of which 1 F is terminal.", "notation": "Each energy is that of its equation's right side less the left, so it's negative where energy is released. What isn't in square brackets is a gas. acac is acetylacetonate.", "series": [{"series": "On fluorides and fluorinated surfaces, a metal atom takes 1 acac in exchange for the surface's halide", "what_changes": "the surface", "here": "GaF₃(01-12) at its sixfold site"}, {"series": "On surfaces of GaF₃, a metal atom takes 1 acac in exchange for the surface's halide", "what_changes": "the face or the site", "here": "GaF₃(01-12) at its sixfold site"}, {"series": "On GaF₃(01-12) at its sixfold site, one Ga atom takes 1 of an anionic ligand in exchange for the surface's halide", "what_changes": "the ligand", "here": "acac"}, {"series": "On GaF₃(01-12) at its sixfold site, one Ga atom takes one acac after another", "what_changes": "their number", "here": 1}], "method": {"slab": "The slab was cut from the crystal, at r²SCAN+rVV10's lattice, as a stoichiometric and nonpolar one whose ending the learned potential PET-MAD chose. Both its sides were relaxed in r²SCAN+rVV10 before its lowest atoms were held. For this record DFT relaxed all but the 56 held atoms of the slab's 192 (Ga₄₈F₁₄₄), in a periodic cell of 14.21 by 14.21 Å at 86° (2.01 nm²) that is 30 Å high.", "dft": "Plane-wave PAW DFT in our DFT code, with a cutoff of 570 eV (around which the plane waves fade out), the Γ point alone, Gaussian smearing of 0.02 eV and a dipole correction. Each gas is one molecule in a box, at the same cutoff. Structures were converged on r²SCAN+rVV10's own forces, to 0.03 eV/Å unless a doubt says otherwise, by our optimiser, in which a learned potential only chooses the next point. Each energy is then a single point with a search for lower electronic states, magnetic ones included. The values in HSE06-D3(BJ), rev-vdW-DF2, RPBE and ωB97M-V are such single points on r²SCAN+rVV10's structures, and not those methods' own minima or saddles. RPBE has no dispersion term, so can put a state that dispersion binds, as it does a large adsorbed molecule, far too high.", "search": "Each changed surface was searched with the potential PET-MAD-S 1.6, learned from r²SCAN without spin, with D3(BJ) added, in 144 to 816 relaxations from random starts, short hot dynamics, ligands placed anew and hops of anions. Only forms in which every ligand is whole and bonded to the reacting atom, and no other metal atom has moved by over 1.6 Å, were counted. Those counts include a deeper search, from new starts and with more moves of anions, for the surface without its Ga atom and 3 F. The vacancy was also searched without the limit on moves. Molecules' shapes and spins were searched with the learned potential OrbMol-v2. DFT relaxed the lowest one or few of each, and its own lowest is given. A lower form may exist.", "crystal": "The bulk crystal is GaF₃ in the space group R-3c, relaxed in r²SCAN+rVV10, with a 5×5×5 mesh of k-points."}, "known_errors": ["This sort missed our check against the temperatures at which chlorosilanes and TiCl₄ begin to etch fluoride powders, which tests only an order. Over 17 cases, the energy of an atom's whole removal from one flat face in r²SCAN+rVV10 put 28 of 38 like pairs (74%) in the measured order, where the mark was 75% and chance gives 50%. Those cases rest on seven slabs, and no other ligand or sort of surface was tested.", "A search with twice the effort and another seed led DFT to a form of one of the changed surfaces over 0.1 eV lower in 11 of 46 repeated cases (by up to 1.33 eV). Those repeats were made without any deeper search. On halides, slabs with 1.5 to 2.1 times the atoms changed 12 cases' energies by 0.076 eV on average (2.1% of their mean size), and by at most 0.22. VASP, on the same structures and where it found the same total moments, changed 26 cases' energies by 0.035 eV on average (1.3% of their mean size), and by at most 0.18. A finer k-mesh changed 24 cases' energies by 0.007 eV on average (0.2% of their mean size), and by at most 0.08.", "With two or more ligands on the atom, one search alone can miss a far lower form. ", "Molecules and crystals passed our check of the changes between like cases, against measured or tabulated enthalpies, which include the vibrations that these energies lack. r²SCAN+rVV10's mean errors, with their shares of the enthalpies' mean size, were 0.17 eV (5%) for 19 sublimations of halides, 0.10 eV (9%) for 13 gaseous dimers and adducts, 0.31 eV (33%) for 9 gas reactions that each exchange two to four F for Cl (half of it from InF₃ alone) and 0.33 eV (35%) for 4 reactions that form gaseous acetylacetonates. In the first two groups its values mostly lie above the enthalpies. On r²SCAN+rVV10's structures the four shares were 4, 8, 50 and 52% in HSE06-D3(BJ); 11, 10, 39 and 46% in rev-vdW-DF2; 43, 42, 41 and 53% in RPBE; 4, 5, 35 and 24% in ωB97M-V.", "Energies are electronic ones, extrapolated to no smearing, with no zero-point, thermal or entropy terms and no spin–orbit coupling. They hold for this slab and coverage, and the slab's size wasn't varied for this case.", "These are differences between minima. No barrier was calculated, nor any decomposition of the ligands, and each gas is the one written molecule, though some would condense or form larger ones."], "values": [{"quantity": "energy to take up the last ligand from its acid", "definition": "[the starting surface] + Hacac → [the surface with 1 acac on its Ga atom and 1 F fewer] + HF", "eV": {"r²SCAN+rVV10": -1.24, "HSE06-D3(BJ)": -1.16, "rev-vdW-DF2": -1.01, "RPBE": -0.17, "ωB97M-V": -1.33}, "agreement": "The 4 methods with dispersion agree on the sign, and span 0.32 eV, or 26% of r²SCAN+rVV10's value. RPBE, without dispersion, has the same sign as r²SCAN+rVV10."}, {"quantity": "energy for the atom to leave with its ligands", "definition": "[the surface with 1 acac on its Ga atom and 1 F fewer] → [the surface without its Ga atom and 3 F] + GaF₂(acac)", "eV": {"r²SCAN+rVV10": 4.81, "HSE06-D3(BJ)": 4.2, "rev-vdW-DF2": 3.73, "RPBE": 1.5, "ωB97M-V": 4.6}, "agreement": "The 4 methods with dispersion agree on the sign, and span 1.08 eV, or 22% of r²SCAN+rVV10's value. RPBE, without dispersion, has the same sign as r²SCAN+rVV10."}, {"quantity": "energy for the atom to leave as its plain halide", "definition": "[the starting surface] → [the surface without its Ga atom and 3 F] + GaF₃", "eV": {"r²SCAN+rVV10": 4.67, "HSE06-D3(BJ)": 4.11, "rev-vdW-DF2": 3.62, "RPBE": 2.06, "ωB97M-V": 4.39}, "agreement": "The 4 methods with dispersion agree on the sign, and span 1.05 eV, or 22% of r²SCAN+rVV10's value. RPBE, without dispersion, has the same sign as r²SCAN+rVV10."}, {"quantity": "energy of the whole removal from this site", "definition": "[the starting surface] + Hacac → [the surface without its Ga atom and 3 F] + GaF₂(acac) + HF", "eV": {"r²SCAN+rVV10": 3.57, "HSE06-D3(BJ)": 3.04, "rev-vdW-DF2": 2.71, "RPBE": 1.33, "ωB97M-V": 3.28}, "agreement": "The 4 methods with dispersion agree on the sign, and span 0.86 eV, or 24% of r²SCAN+rVV10's value. RPBE, without dispersion, has the same sign as r²SCAN+rVV10."}, {"quantity": "energy of the vacancy's healing", "definition": "[the surface without its Ga atom and 3 F] → [the surface without its Ga atom and 3 F, with its other metal atoms free to change sites]", "eV": {"r²SCAN+rVV10": -0.97, "HSE06-D3(BJ)": -0.92, "rev-vdW-DF2": -0.96, "RPBE": -1.15, "ωB97M-V": -0.94}, "agreement": "The 4 methods with dispersion agree on the sign, and span 0.05 eV, or 5% of r²SCAN+rVV10's value. RPBE, without dispersion, has the same sign as r²SCAN+rVV10."}, {"quantity": "energy of the whole removal from the bulk crystal", "definition": "[one Ga atom's share of the bulk crystal] + Hacac → GaF₂(acac) + HF", "eV": {"r²SCAN+rVV10": 1.83, "HSE06-D3(BJ)": 1.46, "rev-vdW-DF2": 1.3, "RPBE": 0.41, "ωB97M-V": 1.64}, "agreement": "The 4 methods with dispersion agree on the sign, and span 0.53 eV, or 29% of r²SCAN+rVV10's value. RPBE, without dispersion, has the same sign as r²SCAN+rVV10."}, {"quantity": "energy to take up the last ligand from another reagent", "definition": "[the starting surface] + Sn(acac)₂ → [the surface with 1 acac on its Ga atom and 1 F fewer] + SnF(acac)", "eV": {"r²SCAN+rVV10": -1.46, "HSE06-D3(BJ)": -1.39, "rev-vdW-DF2": -1.28, "RPBE": -0.74, "ωB97M-V": -1.47}, "agreement": "The 4 methods with dispersion agree on the sign, and span 0.19 eV, or 13% of r²SCAN+rVV10's value. RPBE, without dispersion, has the same sign as r²SCAN+rVV10."}, {"quantity": "energy of the whole removal from this site by that reagent", "definition": "[the starting surface] + Sn(acac)₂ → [the surface without its Ga atom and 3 F] + GaF₂(acac) + SnF(acac)", "eV": {"r²SCAN+rVV10": 3.35, "HSE06-D3(BJ)": 2.81, "rev-vdW-DF2": 2.45, "RPBE": 0.76, "ωB97M-V": 3.13}, "agreement": "The 4 methods with dispersion agree on the sign, and span 0.90 eV, or 27% of r²SCAN+rVV10's value. RPBE, without dispersion, has the same sign as r²SCAN+rVV10."}], "notes": ["The energies of leaving and removal are to the vacancy at the atom's own site. Adding the energy of healing gives them once its neighbours have moved."], "states": {"about": "All of these are r²SCAN+rVV10's, unless a key names another method. An atom's number is its place in the cell, and a bonded neighbour is any atom within about 1.3 times the sum of the covalent radii. A slab's gap and edges are those of the whole thin slab at its k-points, surface states and underside included, so they aren't the material's own. Where a molecule has no bound empty level, its LUMO is a state of its box. The dipole is the whole cell's, and is positive where its positive end is on top. Numbers differ from state to state. Positions are those of the reacting atom, its ligands and their bonded neighbours, or of the atoms around a vacancy, with the vacuum along +z.", "each": [{"state": "the starting surface", "formula": "Ga₄₈F₁₄₄", "bonded_neighbours_Å": {"Ga46": "F182 1.74, F141 1.92, F149 1.94, F171 1.94, F168 1.96, F128 1.96"}, "bonds_that_tie_it_to_the_surface_Å": {"Ga46": [1.92, 1.94, 1.94, 1.96, 1.96]}, "bader_charges_e": {"Ga46": 2.22}, "gap_eV": {"r²SCAN+rVV10": 4.49, "HSE06-D3(BJ)": 6.03}, "band_edges_from_the_vacuum_eV": {"r²SCAN+rVV10": {"highest_filled": -10.25, "lowest_empty": -5.76}, "HSE06-D3(BJ)": {"highest_filled": -11.43, "lowest_empty": -5.4}}, "dipole_e_Å": 0.0, "positions_Å": "Ga46 4.77 7.76 15.10; F128 5.06 7.21 13.24; F141 6.63 7.32 15.37; F149 4.32 5.91 15.44; F168 5.35 9.52 14.47; F171 2.97 8.10 14.45; F182 4.41 8.32 16.70"}, {"state": "the surface with 1 acac on its Ga atom and 1 F fewer", "formula": "Ga₄₈C₅H₇O₂F₁₄₃", "other_starts_relaxed_by_dft_lie_higher_by_eV": [0.13, 0.18, 0.34], "bonded_neighbours_Å": {"Ga46": "O192 1.84, F171 1.88, F149 1.92, F168 1.95, F141 1.96, F128 1.99"}, "bonds_that_tie_it_to_the_surface_Å": {"Ga46": [1.88, 1.92, 1.95, 1.96, 1.99]}, "ligands'_bonds_to_metal_atoms_Å": ["acac: O192–Ga46 1.84, O198–Ga44 1.87"], "rise_from_its_starting_place_Å": -0.04, "bader_charges_e": {"Ga46": 2.22, "O192": -1.26, "O198": -1.26, "sum over the ligands": -0.57}, "gap_eV": {"r²SCAN+rVV10": 2.54, "HSE06-D3(BJ)": 3.41}, "band_edges_from_the_vacuum_eV": {"r²SCAN+rVV10": {"highest_filled": -7.21, "lowest_empty": -4.67}, "HSE06-D3(BJ)": {"highest_filled": -7.7, "lowest_empty": -4.29}}, "dipole_e_Å": 1.24, "positions_Å": "Ga44 1.29 7.71 14.86; Ga46 4.71 7.79 15.06; F128 5.11 7.19 13.21; F141 6.59 7.32 15.33; F149 4.33 5.94 15.44; F168 5.35 9.53 14.46; F171 3.07 8.20 14.26; O192 4.74 8.49 16.76; C193 4.37 8.42 18.00; C194 5.42 8.89 18.95; C195 3.12 8.03 18.48; C196 2.02 7.67 17.70; C197 0.65 7.57 18.26; O198 2.21 7.42 16.46; H199 5.79 9.86 18.63; H200 6.27 8.20 18.89; H201 5.06 8.94 19.97; H202 2.97 8.13 19.55; H203 0.00 8.30 17.78; H204 0.64 7.74 19.34; H205 0.25 6.58 18.03"}, {"state": "Hacac", "formula": "C₅H₈O₂", "bonded_neighbours_Å": {"H1": "O8 1.03"}, "bader_charges_e": {"H1": 0.65, "O8": -1.2}}, {"state": "HF", "formula": "HF", "bonded_neighbours_Å": {"H1": "F2 0.92"}, "bader_charges_e": {"H1": 0.72, "F2": -0.72}}, {"state": "the surface without its Ga atom and 3 F", "formula": "Ga₄₇F₁₄₁", "other_starts_relaxed_by_dft_lie_higher_by_eV": [0.04, 0.28, 0.29, 0.38], "bonded_neighbours_Å": {"F178": "Ga34 1.86, Ga44 2.02", "F165": "Ga42 1.74", "F140": "Ga31 1.74", "F127": "Ga25 1.88, Ga34 1.93", "Ga34": "F147 1.80, F148 1.85, F178 1.86, F127 1.93, F170 1.94", "Ga44": "F168 1.84, F95 1.85, F171 1.87, F169 1.95, F178 2.02, F179 2.05", "Ga35": "F177 1.73, F162 1.84, F142 1.87, F149 1.89, F143 1.94"}, "gap_eV": {"r²SCAN+rVV10": 4.25, "HSE06-D3(BJ)": 5.78}, "dipole_e_Å": 0.52, "positions_Å": "Ga34 4.30 5.63 14.39; Ga35 4.36 0.48 15.04; Ga44 1.24 7.34 14.86; F127 5.02 6.93 13.16; F140 6.70 7.30 15.70; F165 5.46 9.54 14.65; F178 3.23 7.01 15.01"}, {"state": "GaF₂(acac)", "formula": "GaC₅H₇O₂F₂", "bonded_neighbours_Å": {"Ga1": "F3 1.74, F2 1.74, O10 1.88, O4 1.88"}, "bader_charges_e": {"Ga1": 2.07, "F2": -0.73, "F3": -0.73, "O4": -1.23, "O10": -1.23}, "homo_lumo_gap_eV": {"r²SCAN+rVV10": 3.88, "HSE06-D3(BJ)": 4.72}, "positions_Å": "Ga1 8.33 8.06 7.57; F2 7.03 6.92 7.30; F3 9.21 8.60 6.17; O4 9.52 7.37 8.85; C5 9.68 7.90 10.01; C6 10.66 7.19 10.88; C7 9.02 9.04 10.47; C8 8.08 9.79 9.74; C9 7.45 10.99 10.35; O10 7.70 9.53 8.55; H11 10.36 6.15 10.98; H12 10.75 7.65 11.86; H13 11.63 7.19 10.38; H14 9.25 9.38 11.47; H15 7.62 11.85 9.70; H16 7.82 11.20 11.35; H17 6.37 10.84 10.39"}, {"state": "GaF₃", "formula": "GaF₃", "bonded_neighbours_Å": {"Ga1": "F4 1.72, F2 1.72, F3 1.72"}, "bader_charges_e": {"Ga1": 2.07, "F4": -0.69}}, {"state": "the surface without its Ga atom and 3 F, with its other metal atoms free to change sites", "formula": "Ga₄₇F₁₄₁", "other_starts_relaxed_by_dft_lie_higher_by_eV": [0.09, 0.1, 0.11, 0.23], "bonded_neighbours_Å": {"F168": "Ga31 1.72", "Ga31": "F168 1.72, F139 1.84, F138 1.90, F165 1.91, F127 2.01", "F165": "Ga42 1.85, Ga31 1.91", "F127": "Ga25 1.86, Ga31 2.01", "Ga34": "F140 1.72, F149 1.84, F147 1.87, F146 1.92, F171 1.93", "Ga36": "F177 1.76, F146 1.85, F89 1.87, F101 1.88, F104 1.91", "Ga44": "F95 1.85, F170 1.86, F169 1.89, F172 1.95, F97 1.98, F96 1.99", "Ga15": "F174 1.71, F179 1.89, F137 1.90, F99 1.91, F95 1.92"}, "gap_eV": {"r²SCAN+rVV10": 4.44, "HSE06-D3(BJ)": 5.98}, "dipole_e_Å": 0.3}, {"state": "Sn(acac)₂", "formula": "SnC₁₀H₁₄O₄", "bonded_neighbours_Å": {"Sn1": "O8 2.15, O22 2.15, O2 2.26, O16 2.26"}, "bader_charges_e": {"Sn1": 1.45, "O22": -1.25}}, {"state": "SnF(acac)", "formula": "SnC₅H₇O₂F", "bonded_neighbours_Å": {"Sn1": "F2 1.96, O9 2.13, O3 2.13"}, "bader_charges_e": {"Sn1": 1.44, "F2": -0.76, "O9": -1.25}}]}, "run_times": ["r²SCAN+rVV10 relaxation in our DFT code, with the learned potential PET-MAD choosing the steps, 15 runs (188 to 205 atoms): 59 to 550 s each on 16 vCPUs (AMD EPYC, Intel Xeon).", "r²SCAN+rVV10 single point in our DFT code, with a search for lower electronic states, 15 runs (188 to 205 atoms): 106 to 725 s each on 16 vCPUs (AMD EPYC, Intel Xeon).", "search for low forms with the learned potential PET-MAD and D3(BJ), 6 runs (188 to 205 atoms): 4,072 to 7,523 s each on 16 vCPUs (AMD EPYC, Intel Xeon).", "rev-vdW-DF2 single point in our DFT code, with a search for lower electronic states, 4 runs (188 to 205 atoms): 71 to 200 s each on 16 vCPUs (AMD EPYC, Intel Xeon).", "RPBE single point in our DFT code, with a search for lower electronic states, 4 runs (188 to 205 atoms): 50 to 232 s each on 16 vCPUs (AMD EPYC, Intel Xeon, Intel Xeon 6975P-C).", "HSE06-D3(BJ) single point in our DFT code, with a search for lower electronic states (192 atoms): 21 s on one H200.", "ωB97M-V single point in our DFT code, with a search for lower electronic states (192 atoms): 58 s on one H200.", "HSE06-D3(BJ) single point in our DFT code, with a search for lower electronic states (205 atoms): 27 s on one H100.", "ωB97M-V single point in our DFT code, with a search for lower electronic states, 3 runs (188 to 205 atoms): 56 to 85 s each on one H100.", "search for a molecule's low forms with the learned potential OrbMol-v2, 6 runs (2 to 29 atoms): 16 to 932 s each on 8 vCPUs (AMD EPYC).", "r²SCAN+rVV10 relaxation of a molecule in our DFT code, with the learned potential OrbMol-v2 choosing the steps, 6 runs (2 to 29 atoms): 12 to 823 s each on 16 vCPUs (AMD EPYC).", "r²SCAN+rVV10 single point of a molecule in our DFT code, with a search for lower electronic states, 4 runs (2 to 16 atoms): 29 to 53 s each on 8 vCPUs (AMD EPYC).", "rev-vdW-DF2 single point of a molecule in our DFT code, with a search for lower electronic states, 4 runs (2 to 16 atoms): 18 to 34 s each on 8 vCPUs (AMD EPYC).", "RPBE single point of a molecule in our DFT code, with a search for lower electronic states, 4 runs (2 to 16 atoms): 9 to 20 s each on 8 vCPUs (AMD EPYC).", "HSE06-D3(BJ) single point of a molecule in our DFT code, with a search for lower electronic states, 4 runs (15 to 29 atoms): 11 to 19 s each on one H200.", "ωB97M-V single point of a molecule in our DFT code, with a search for lower electronic states, 4 runs (15 to 29 atoms): 21 to 29 s each on one H200.", "HSE06-D3(BJ) single point of a molecule in our DFT code, with a search for lower electronic states, 2 runs (2 to 4 atoms): 19 to 23 s each on 8 vCPUs (AMD EPYC).", "ωB97M-V single point of a molecule in our DFT code, with a search for lower electronic states, 2 runs (2 to 4 atoms): 61 to 66 s each on 8 vCPUs (AMD EPYC).", "HSE06-D3(BJ) single point in our DFT code, with a search for lower electronic states, 2 runs (188 atoms): 686 to 738 s each on 16 vCPUs (AMD EPYC, Intel Xeon).", "a run of our DFT code that needed more memory, 2 runs (188 atoms): 745 to 1,726 s each on 16 vCPUs (Intel Xeon).", "r²SCAN+rVV10 single point of a molecule in our DFT code, with a search for lower electronic states, 2 runs (17 to 29 atoms): 33 to 47 s each on 16 vCPUs (AMD EPYC).", "rev-vdW-DF2 single point of a molecule in our DFT code, with a search for lower electronic states, 2 runs (17 to 29 atoms): 31 to 32 s each on 16 vCPUs (AMD EPYC).", "RPBE single point of a molecule in our DFT code, with a search for lower electronic states, 2 runs (17 to 29 atoms): 17 s each on 16 vCPUs (AMD EPYC).", "r²SCAN+rVV10 single point of the bulk crystal in our DFT code, with a search for lower electronic states (8 atoms): 5 s on 16 vCPUs (AMD EPYC).", "rev-vdW-DF2 single point of the bulk crystal in our DFT code, with a search for lower electronic states (8 atoms): 5 s on 16 vCPUs (AMD EPYC).", "RPBE single point of the bulk crystal in our DFT code, with a search for lower electronic states (8 atoms): 4 s on 16 vCPUs (AMD EPYC).", "HSE06-D3(BJ) single point of the bulk crystal in our DFT code, with a search for lower electronic states (8 atoms): 56 s on 16 vCPUs (AMD EPYC).", "ωB97M-V single point of the bulk crystal in our DFT code, with a search for lower electronic states (8 atoms): 18 s on one H200."]}